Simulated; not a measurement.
{"formula": "Sr8PdGe2", "space_group": "C2/m", "property": "orbital make-up of the electronic states", "method": {"name": "r²SCAN, with Löwdin's projections of the states", "program": "our DFT code", "known_error": "In our tests on 61 crystals, our DFT code and VASP agreed within 0.05 eV on a centre and 1 point on a share nine times in ten, but another choice of orbitals often changes a share by 10 to 60% of itself, and typically moves a centre by 0.1 eV, or by 0.3 for an early metal's d and 0.7 for a metal's p."}, "notes": ["Our DFT code projects the states on free atoms' orbitals, made orthogonal by Löwdin's method, and our own script averages over energy, so counts and shares are approximate.", "A shell's centre is the mean energy of the middle 80% of its filled states, over all its element's atoms, and its marks are the means around their 10% and 90% points. Its count includes its share of the bonds, so a formally empty shell has one too.", "Energies are from the Fermi level, and states are counted down to −12 eV, or −17 for Ge 4s and Ge 4p. A shell may have gaps between its marks, so its centre is a mean and needn't be a level. Weight in a distant band can pull a mark far out, and the centre too.", "Densities of states are of both spins, and are converged to about 5%, except beside narrow peaks and in dips. Those at the Fermi level are averaged over about 0.1 eV, so beside a steep edge they take in its tail.", "The rest of the states lies in shells that aren't named, such as most elements' outer s, or in no orbital, as between the atoms. Most metals' empty p shells aren't projected on, so their neighbours' counts and shares take in part of that weight.", "The empty d shell of Sr is projected on for the shares, and not for the counts.", "The d shell of Sr is wide enough to take in part of the neighbours' states, so its weight at the Fermi level can be too high."], "values": {"filled_shells": {"Pd 4d": {"electrons_per_atom": 9.7, "centre_eV": -2.64, "lower_mark_eV": -2.8, "upper_mark_eV": -2.5}, "Ge 4s": {"electrons_per_atom": 1.8, "centre_eV": -7.93, "lower_mark_eV": -8.1, "upper_mark_eV": -6.5}, "Ge 4p": {"electrons_per_atom": 4.4, "centre_eV": -1.65, "lower_mark_eV": -2.6, "upper_mark_eV": -0.8}}, "states_at_the_fermi_level_per_eV_per_atom": 0.44, "mean_states_per_eV_per_atom_in_ranges_from_the_fermi_level": {"−1.5 to 0 eV": 0.58, "−0.3 to 0 eV": 0.42, "0 to 0.3 eV": 0.73, "0 to 1.5 eV": 0.95}, "shares_at_the_fermi_level_percent": {"Sr 4d": 69, "Ge 4p": 6, "Pd 4d": 3, "the rest": 22}, "states_at_the_fermi_level_per_eV_per_atom_of_its_element": {"Sr 4d": 0.42, "Pd 4d": 0.12, "Ge 4s": 0.008, "Ge 4p": 0.14}}, "structure": {"cell": {"a": 20.654, "b": 5.348, "c": 7.519, "beta": 102.97}, "sites": [["Sr", "4i", 0.0886, 0, 0.4156], ["Sr", "4i", 0.1642, 0, 0.9565], ["Sr", "4i", 0.2862, 0, 0.6767], ["Sr", "4i", 0.458, 0, 0.1901], ["Pd", "2a", 0, 0, 0], ["Ge", "4i", 0.3042, 0, 0.27]], "relaxed_in": "r²SCAN", "starting_structure": "a calculated one from the Alexandria database"}, "ground_state": {"method": "r²SCAN", "program": "our DFT code", "energy_above_hull_meV_per_atom": 107, "magnetic_order": "none"}, "notes_on_the_results": {"notes": ["Within 1.5 eV of the Fermi level the density of states, per eV and atom and averaged over about 0.1 eV, is highest (1.31) at +1.40 eV. Within 1.5 eV of the Fermi level it is lowest (0.23) at −1.10 eV."]}, "run_times": {"this_property": ["Our DFT code, r²SCAN single point with density of states, 2 runs (11 atoms, 245 k-points, 1,521-point k-mesh for the density of states): 65 to 67 s each on 16 vCPUs (AMD EPYC).", "Of these, the runs added for the analysis of the shells (methods run: r²SCAN) used 18 vCPU-minutes.", "Of these, the runs added for the analysis of the Fermi level (methods run: r²SCAN) used 17 vCPU-minutes.", "A calculation may also rest on runs that weren't added for it."]}}